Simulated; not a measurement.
{"material": "LaAl₀.₂₅Sc₀.₇₅O₃/La₀.₅Y₀.₅ScO₃ on GdScO₃(001)", "family": "junctions of perovskite oxides", "design": {"substrate": "GdScO3", "face": "001", "first": "LaAl0.25Sc0.75O3", "second": "La0.5Y0.5ScO3"}, "junction": "LaAl₀.₂₅Sc₀.₇₅O₃/La₀.₅Y₀.₅ScO₃ on GdScO₃(001)", "structure": "perovskite", "substrate": "GdScO₃", "face": "(001)", "method": {"program": "dft", "version": "0.2.0 for most permittivities and relaxations of superlattices", "settings": "PAW at 520 eV. Each layer is relaxed in r²SCAN as a strained bulk crystal. Its band edges are those of a dielectric-dependent hybrid, which is PBE0 with its share of exact exchange set once to the inverse of the layer's electronic permittivity in r²SCAN. r²SCAN adds the shifts from a finer k-mesh and from spin–orbit coupling. The potentials at the atoms of an r²SCAN superlattice line up the two layers, whose middles are held while the interfaces relax, and the barriers are the mean of its two interfaces'."}, "check_against_measurements": {"summary": "The barrier for holes was compared with five measured junctions (Schafranek et al., 2011; Treske et al., 2015; Baniecki et al., 2017; Kim et al., 2019; Hoffmann et al., 2026), which are too few for a verdict. Two of the five are photoemission values that their authors think 0.3 and 0.4 eV too small, and two more junctions were left out since laboratories disagree. Its mean error was 0.58 eV in a value, more than the measured values' mean size of 0.34 eV, and 0.43 eV in a change between two junctions, which beats predicting no change (0.73 eV) only through one of the five. Two barriers calculated as 1.1 eV were measured as 0.16 and 0.30 eV, and one calculated as −0.54 eV as 0.15 eV. HSE06, which hadn't been chosen beforehand, did better on the same five, with 0.37 eV in a value and 0.16 eV in a change. The barrier for electrons did worse than predicting no change, with a mean error of 1.2 eV on six junctions, whose values were derived from valence offsets and gaps, or from tunnelling fits that their authors call underestimates (Kim et al., 2017 and 2019; Cho et al., 2021). Alloys and the gaps are unchecked.", "properties": {"barrier for holes": {"bar": "missed, with too few cases, an error in a change of 0.43 eV, against a bar of 0.35 and 0.73 for predicting no change, and an error in a value of 0.58 eV, against a bar of 0.17", "least_change_taken_as_resolved": "0.75 eV"}}, "failed": {"barrier for electrons": "an error in a change of 0.83 eV, against a bar of 0.13 and 0.27 for predicting no change"}}, "warnings": "An alloy is one small ordered cell, the interfaces are undoped, and the atoms don't vibrate. Whether a layer could be grown, or would relax its strain, separate or take another structure, is untested. Each bulk layer keeps a centre of inversion, so a ferroelectric is calculated unpolarised. The superlattice's free planes can polarise. In five junctions with a titanate, barring their moves in the plane changed the r²SCAN line-up by up to 0.05 eV. Relaxed in the DFT code's r²SCAN, eleven alloys' lattice constants lay from 0.1% below to 0.8% above the interpolated ones, so an alloy's strains can be out by that much. Two B cations in equal amounts are in rock-salt order, whose gap may be far from a random alloy's. The layers share an AO plane at one interface and a BO₂ plane at the other, and the barriers are the mean of the two. Those planes leave no charge even where the cations' valences differ, so any electron gas is left out.", "definitions": "The barrier for electrons is the second layer's conduction edge less the first's, and that for holes is the first's valence edge less the second's. Of the four methods, the last is the result, and the only one that the check against measurements speaks of. The substrate only sets the lattice in the plane. Strain is positive under tension, against a lattice that in an alloy is interpolated linearly between calculated ones.", "barriers_from_the_first_layer_into_the_second_eV": {"r²SCAN": {"electrons": 0.009, "holes": 0.016}, "HSE06": {"electrons": 0.0, "holes": 0.012}, "dielectric-dependent hybrid": {"electrons": 0.015, "holes": 0.036}, "that hybrid with spin–orbit coupling": {"electrons": 0.012, "holes": 0.035}}, "calculated_alignment": "between straddling and staggered, as one barrier is under 0.1 eV", "layers": [{"material": "LaAl₀.₂₅Sc₀.₇₅O₃", "is_an_ordered_model_of_an_alloy": true, "strains_along_the_cell_vectors_in_the_plane_percent": [-0.69, -0.69], "principal_strains_in_the_plane_percent": [-0.69, -0.69], "strain_along_the_growth_percent": 0.81, "mean_bonds_A": {"Al–O": 1.947, "Sc–O": 2.082}, "mean_B_O_B_angles_degrees": {"in the plane": 152.7, "across the plane": 153.2}, "electronic_permittivity_r2scan": 4.59, "share_of_exact_exchange": 0.218, "orbitals_of_the_edges_r2scan": {"valence": {"O 2p": 0.972, "La 5p": 0.009, "La 5d": 0.009}, "conduction": {"O 2p": 0.036, "Sc 3d": 0.55, "La 5d": 0.145, "La 4f": 0.267}}, "gap_eV": {"r²SCAN": 4.559, "HSE06": 5.873, "dielectric-dependent hybrid": 6.299, "that hybrid with spin–orbit coupling": 6.298}, "structure_before_relaxing_A": {"symbols": ["O", "O", "O", "O", "O", "O", "O", "O", "O", "O", "O", "O", "Al", "Sc", "Sc", "Sc", "La", "La", "La", "La"], "cell": [[5.601, 0.0, 0.0], [0.0, 5.601, 0.0], [0.0, 0.0, 8.01028]], "positions": [[1.260225, 1.540275, -0.200236], [4.060725, 1.260225, 0.200236], [1.540275, 4.340775, -0.200236], [4.340775, 4.060725, 0.200236], [0.280079, 0.0, 2.00257], [2.520421, 2.8005, 2.00257], [1.260225, 1.540275, 4.205376], [4.060725, 1.260225, 3.804904], [1.540275, 4.340775, 4.205376], [4.340775, 4.060725, 3.804904], [-0.280079, 0.0, 6.00771], [3.080579, 2.8005, 6.00771], [0.0, 0.0, 0.0], [2.8005, 2.8005, 0.0], [0.0, 0.0, 4.00514], [2.8005, 2.8005, 4.00514], [2.8005, 0.0, 2.00257], [0.0, 2.8005, 2.00257], [2.8005, 0.0, 6.00771], [0.0, 2.8005, 6.00771]]}, "structure_after_relaxing_A": {"symbols": ["O", "O", "O", "O", "O", "O", "O", "O", "O", "O", "O", "O", "Al", "Sc", "Sc", "Sc", "La", "La", "La", "La"], "cell": [[5.601, 0.0, 0.0], [0.0, 5.601, 0.0], [0.02376, 0.013087, 8.04198]], "positions": [[1.208797, 1.511561, 7.706639], [4.119659, 1.190147, 0.33912], [1.505102, 4.42394, 7.70286], [4.415963, 4.102526, 0.335342], [0.464299, 0.103417, 1.914119], [2.334936, 2.921465, 1.998808], [1.116638, 1.701062, 4.387717], [3.920893, 1.108276, 3.636448], [1.703868, 4.505811, 4.405532], [4.508123, 3.913025, 3.654263], [5.160461, -0.090329, 6.127861], [3.289824, 2.692623, 6.043172], [-0.0, -0.0, 0.0], [2.8005, 2.8005, -0.0], [0.01188, 0.006544, 4.02099], [2.81238, 2.807044, 4.02099], [2.848457, -0.163316, 1.960067], [-0.032022, 2.616694, 1.957907], [2.776303, 0.176404, 6.081913], [0.055782, 2.997393, 6.084073]]}}, {"material": "La₀.₅Y₀.₅ScO₃", "is_an_ordered_model_of_an_alloy": true, "strains_along_the_cell_vectors_in_the_plane_percent": [-0.92, -0.92], "principal_strains_in_the_plane_percent": [-0.92, -0.92], "strain_along_the_growth_percent": 1.11, "mean_bonds_A": {"Sc–O": 2.096}, "mean_B_O_B_angles_degrees": {"in the plane": 144.5, "across the plane": 143.3}, "electronic_permittivity_r2scan": 4.5, "share_of_exact_exchange": 0.222, "orbitals_of_the_edges_r2scan": {"valence": {"O 2p": 0.953, "La 5p": 0.012, "La 5d": 0.012, "Y 4d": 0.014}, "conduction": {"O 2p": 0.039, "Sc 3d": 0.686, "La 5d": 0.104, "La 4f": 0.15, "Y 4d": 0.02}}, "gap_eV": {"r²SCAN": 4.585, "HSE06": 5.886, "dielectric-dependent hybrid": 6.35, "that hybrid with spin–orbit coupling": 6.345}, "structure_before_relaxing_A": {"symbols": ["O", "O", "O", "O", "O", "O", "O", "O", "O", "O", "O", "O", "Sc", "Sc", "Sc", "Sc", "La", "Y", "La", "Y"], "cell": [[5.601, 0.0, 0.0], [0.0, 5.601, 0.0], [0.0, 0.0, 8.039453]], "positions": [[1.260225, 1.540275, -0.200975], [4.060725, 1.260225, 0.200975], [1.540275, 4.340775, -0.200975], [4.340775, 4.060725, 0.200975], [0.280066, 0.0, 2.009863], [2.520434, 2.8005, 2.009863], [1.260225, 1.540275, 4.220702], [4.060725, 1.260225, 3.818752], [1.540275, 4.340775, 4.220702], [4.340775, 4.060725, 3.818752], [-0.280066, 0.0, 6.02959], [3.080566, 2.8005, 6.02959], [0.0, 0.0, 0.0], [2.8005, 2.8005, 0.0], [0.0, 0.0, 4.019727], [2.8005, 2.8005, 4.019727], [2.8005, 0.0, 2.009863], [0.0, 2.8005, 2.009863], [2.8005, 0.0, 6.02959], [0.0, 2.8005, 6.02959]]}, "structure_after_relaxing_A": {"symbols": ["O", "O", "O", "O", "O", "O", "O", "O", "O", "O", "O", "O", "Sc", "Sc", "Sc", "Sc", "La", "Y", "La", "Y"], "cell": [[5.601, 0.0, 0.0], [0.0, 5.601, 0.0], [0.0, 0.0, 8.083457]], "positions": [[1.097759, 1.709637, 7.553203], [3.931241, 1.132091, 0.441237], [1.669759, 4.468909, 7.64222], [4.503241, 3.891363, 0.530255], [0.543661, 0.306573, 2.020864], [2.100065, 2.949376, 2.020864], [1.097759, 1.709637, 4.571984], [3.931241, 1.132091, 3.600491], [1.669759, 4.468909, 4.482966], [4.503241, 3.891363, 3.511474], [5.057339, -0.306573, 6.062593], [3.500935, 2.651624, 6.062593], [0.0, 0.0, -0.0], [2.8005, 2.8005, -0.0], [0.0, 0.0, 4.041729], [2.8005, 2.8005, 4.041729], [2.854906, -0.254888, 2.020864], [-0.098499, 2.518766, 2.020864], [2.746094, 0.254888, 6.062593], [0.098499, 3.082234, 6.062593]]}}], "superlattice": {"thicknesses_A": {"La₀.₅Y₀.₅ScO₃": 22.2, "LaAl₀.₂₅Sc₀.₇₅O₃": 26.1}, "atoms_held": [1, 3, 6, 8, 11, 14, 17, 20, 23, 26, 29, 31, 34, 36, 39, 42, 45, 48, 51, 53, 56, 59, 63, 66, 70, 73, 76, 79, 82, 85, 89, 92, 95, 98, 102, 105, 108, 111, 115, 118], "structure_before_relaxing_A": {"symbols": ["O", "O", "O", "O", "O", "O", "O", "O", "O", "O", "O", "O", "O", "O", "O", "O", "O", "O", "O", "O", "O", "O", "O", "O", "O", "O", "O", "O", "O", "O", "O", "O", "O", "Sc", "Sc", "Sc", "Sc", "Sc", "Sc", "Sc", "Sc", "Sc", "Sc", "Sc", "La", "La", "La", "Y", "Y", "Y", "La", "La", "Y", "Y", "Y", "O", "O", "O", "O", "O", "O", "O", "O", "O", "O", "O", "O", "O", "O", "O", "O", "O", "O", "O", "O", "O", "O", "O", "O", "O", "O", "O", "O", "O", "O", "O", "O", "O", "O", "O", "O", "O", "O", "O", "Al", "Al", "Al", "Sc", "Sc", "Sc", "Sc", "Sc", "Sc", "Sc", "Sc", "Sc", "Sc", "La", "La", "La", "La", "La", "La", "La", "La", "La", "La", "La", "La", "La"], "cell": [[5.601, 0.0, 0.0], [0.0, 5.601, 0.0], [0.07722, 0.042533, 48.365942]], "positions": [[1.174979, 1.75217, 47.835688], [1.097759, 1.709637, 7.553203], [1.097759, 1.709637, 15.63666], [3.931241, 1.132091, 8.524694], [3.931241, 1.132091, 16.608151], [1.746979, 4.511442, 47.924705], [1.669759, 4.468909, 7.64222], [1.669759, 4.468909, 15.725677], [4.503241, 3.891363, 8.613712], [4.503241, 3.891363, 16.697169], [0.543661, 0.306573, 2.020864], [0.543661, 0.306573, 10.104321], [0.543661, 0.306573, 18.187778], [2.100065, 2.949376, 2.020864], [2.100065, 2.949376, 10.104321], [2.100065, 2.949376, 18.187778], [1.097759, 1.709637, 4.571984], [1.097759, 1.709637, 12.655441], [1.097759, 1.709637, 20.738898], [3.931241, 1.132091, 3.600491], [3.931241, 1.132091, 11.683948], [3.931241, 1.132091, 19.767405], [1.669759, 4.468909, 4.482966], [1.669759, 4.468909, 12.566423], [1.669759, 4.468909, 20.64988], [4.503241, 3.891363, 3.511474], [4.503241, 3.891363, 11.594931], [4.503241, 3.891363, 19.678388], [5.057339, 5.294427, 6.062593], [5.057339, 5.294427, 14.14605], [3.500935, 2.651624, 6.062593], [3.500935, 2.651624, 14.14605], [3.500935, 2.651624, 22.229507], [0.0, -0.0, -0.0], [5.601, 5.601, 8.083457], [5.601, 5.601, 16.166914], [2.8005, 2.8005, 8.083457], [2.8005, 2.8005, 16.166914], [5.601, 5.601, 4.041729], [5.601, 5.601, 12.125186], [5.601, 5.601, 20.208643], [2.8005, 2.8005, 4.041729], [2.8005, 2.8005, 12.125186], [2.8005, 2.8005, 20.208643], [2.854906, 5.346112, 2.020864], [2.854906, 5.346112, 10.104321], [2.854906, 5.346112, 18.187778], [5.502501, 2.518766, 2.020864], [5.502501, 2.518766, 10.104321], [5.502501, 2.518766, 18.187778], [2.746094, 0.254888, 6.062593], [2.746094, 0.254888, 14.14605], [0.098499, 3.082234, 6.062593], [0.098499, 3.082234, 14.14605], [0.098499, 3.082234, 22.229507], [1.190977, 1.501746, 23.904661], [1.214737, 1.514833, 31.946641], [1.238497, 1.52792, 39.988621], [4.125599, 1.193419, 24.579122], [4.149359, 1.206506, 32.621102], [4.173119, 1.219593, 40.663082], [4.119659, 1.190147, 0.33912], [1.487282, 4.414125, 23.900882], [1.511042, 4.427212, 31.942862], [1.534802, 4.440299, 39.984842], [4.421903, 4.105798, 24.575344], [4.445663, 4.118885, 32.617324], [4.469423, 4.131972, 40.659304], [4.415963, 4.102526, 0.335342], [0.470239, 0.106689, 26.154121], [0.493999, 0.119776, 34.196101], [0.517759, 0.132863, 42.238081], [2.340876, 2.924737, 26.23881], [2.364636, 2.937824, 34.28079], [2.388396, 2.950911, 42.32277], [1.122578, 1.704334, 28.627719], [1.146338, 1.717421, 36.669699], [1.170098, 1.730508, 44.711679], [3.926833, 1.111548, 27.87645], [3.950593, 1.124635, 35.91843], [3.974353, 1.137722, 43.96041], [1.709808, 4.509083, 28.645534], [1.733568, 4.52217, 36.687514], [1.757328, 4.535257, 44.729494], [4.514063, 3.916297, 27.894265], [4.537823, 3.929384, 35.936245], [4.561583, 3.942471, 43.978225], [5.142641, 5.500856, 22.325883], [5.166401, 5.513943, 30.367863], [5.190161, 5.52703, 38.409843], [5.213921, 5.540117, 46.451823], [3.295764, 2.695895, 30.283174], [3.319524, 2.708982, 38.325154], [3.343284, 2.722069, 46.367134], [5.60694, 5.604272, 24.240002], [5.6307, 5.617359, 32.281982], [5.65446, 5.630446, 40.323962], [2.80644, 2.803772, 24.240002], [2.8302, 2.816859, 32.281982], [2.85396, 2.829946, 40.323962], [2.8005, 2.8005, -0.0], [5.61882, 5.610816, 28.260992], [5.64258, 5.623903, 36.302972], [5.66634, 5.63699, 44.344952], [2.81832, 2.810316, 28.260992], [2.84208, 2.823403, 36.302972], [2.86584, 2.83649, 44.344952], [2.854397, 5.440956, 26.200069], [2.878157, 5.454043, 34.242049], [2.901917, 5.46713, 42.284029], [5.574918, 2.619966, 26.197909], [5.598678, 2.633053, 34.239889], [5.622438, 2.64614, 42.281869], [2.758483, 0.166589, 22.279935], [2.782243, 0.179676, 30.321915], [2.806003, 0.192763, 38.363895], [2.829763, 0.20585, 46.405875], [0.061722, 3.000665, 30.324075], [0.085482, 3.013752, 38.366055], [0.109242, 3.026839, 46.408035]]}, "structure_after_relaxing_A": {"symbols": ["O", "O", "O", "O", "O", "O", "O", "O", "O", "O", "O", "O", "O", "O", "O", "O", "O", "O", "O", "O", "O", "O", "O", "O", "O", "O", "O", "O", "O", "O", "O", "O", "O", "Sc", "Sc", "Sc", "Sc", "Sc", "Sc", "Sc", "Sc", "Sc", "Sc", "Sc", "La", "La", "La", "Y", "Y", "Y", "La", "La", "Y", "Y", "Y", "O", "O", "O", "O", "O", "O", "O", "O", "O", "O", "O", "O", "O", "O", "O", "O", "O", "O", "O", "O", "O", "O", "O", "O", "O", "O", "O", "O", "O", "O", "O", "O", "O", "O", "O", "O", "O", "O", "O", "Al", "Al", "Al", "Sc", "Sc", "Sc", "Sc", "Sc", "Sc", "Sc", "Sc", "Sc", "Sc", "La", "La", "La", "La", "La", "La", "La", "La", "La", "La", "La", "La", "La"], "cell": [[5.601, 0.0, 0.0], [0.0, 5.601, 0.0], [0.07722, 0.042533, 48.365942]], "positions": [[1.23806, 1.693555, 47.943492], [1.097759, 1.709637, 7.553203], [1.100627, 1.709745, 15.636078], [3.931241, 1.132091, 8.524694], [3.931759, 1.145512, 16.629626], [1.783012, 4.535434, 47.993724], [1.669759, 4.468909, 7.64222], [1.663714, 4.473186, 15.732159], [4.503241, 3.891363, 8.613712], [4.492092, 3.905415, 16.725613], [0.549153, 0.296352, 2.067002], [0.543661, 0.306573, 10.104321], [0.537093, 0.324197, 18.217857], [2.092215, 2.957559, 2.060392], [2.100065, 2.949376, 10.104321], [2.085207, 2.960113, 18.204131], [1.090738, 1.712852, 4.584148], [1.097759, 1.709637, 12.655441], [1.078832, 1.737922, 20.788694], [3.930839, 1.139788, 3.619202], [3.931241, 1.132091, 11.683948], [3.918117, 1.143478, 19.797973], [1.659129, 4.466387, 4.513107], [1.669759, 4.468909, 12.566423], [1.668911, 4.494197, 20.675847], [4.49094, 3.898898, 3.530434], [4.503241, 3.891363, 11.594931], [4.493787, 3.91338, 19.729258], [5.049956, 5.295382, 6.077318], [5.057339, 5.294427, 14.14605], [3.500744, 2.653663, 6.074275], [3.500935, 2.651624, 14.14605], [3.458502, 2.685772, 22.218645], [0.015944, -0.009055, 0.055688], [5.601, 5.601, 8.083457], [5.599632, 5.610193, 16.183653], [2.8005, 2.8005, 8.083457], [2.794273, 2.806822, 16.177177], [5.596569, 5.599316, 4.06643], [5.601, 5.601, 12.125186], [5.59804, 5.627355, 20.257399], [2.795135, 2.806965, 4.065496], [2.8005, 2.8005, 12.125186], [2.771235, 2.804355, 20.223024], [2.853712, 5.359378, 2.036857], [2.854906, 5.346112, 10.104321], [2.852339, 5.357228, 18.212686], [5.494078, 2.507299, 2.0624], [5.502501, 2.518766, 10.104321], [5.483571, 2.534442, 18.22402], [2.745356, 0.258478, 6.073377], [2.746094, 0.254888, 14.14605], [0.097966, 3.085454, 6.07543], [0.098499, 3.082234, 14.14605], [0.068305, 3.10281, 22.298149], [1.091719, 1.590593, 23.80338], [1.214737, 1.514833, 31.946641], [1.242319, 1.526968, 39.977031], [4.055669, 1.134265, 24.556344], [4.149359, 1.206506, 32.621102], [4.176429, 1.225268, 40.645801], [3.986491, 1.171811, 0.496424], [1.485704, 4.423908, 23.844218], [1.511042, 4.427212, 31.942862], [1.531657, 4.43748, 39.976969], [4.445322, 4.065126, 24.568167], [4.445663, 4.118885, 32.617324], [4.464123, 4.137585, 40.643471], [4.515426, 3.891325, 0.543211], [0.477326, 0.126103, 26.106852], [0.493999, 0.119776, 34.196101], [0.521533, 0.135782, 42.208516], [2.345386, 2.910708, 26.200387], [2.364636, 2.937824, 34.28079], [2.383209, 2.951751, 42.309395], [1.132675, 1.692025, 28.623131], [1.146338, 1.717421, 36.669699], [1.192814, 1.717991, 44.696049], [3.932897, 1.105119, 27.866117], [3.950593, 1.124635, 35.91843], [3.990664, 1.164865, 43.915952], [1.71195, 4.501439, 28.624649], [1.733568, 4.52217, 36.687514], [1.743763, 4.530068, 44.696274], [4.514144, 3.915391, 27.863594], [4.537823, 3.929384, 35.936245], [4.545088, 3.963867, 43.908368], [5.104874, 5.3699, 22.314226], [5.167609, 5.508475, 30.355801], [5.190161, 5.52703, 38.409843], [5.158016, 5.490654, 46.36669], [3.296798, 2.696545, 30.272805], [3.319524, 2.708982, 38.325154], [3.393234, 2.71796, 46.374116], [5.581074, 5.605002, 24.194792], [5.6307, 5.617359, 32.281982], [5.655054, 5.633233, 40.30867], [2.816586, 2.81239, 24.183654], [2.8302, 2.816859, 32.281982], [2.853894, 2.831135, 40.316542], [2.787397, 2.795066, 0.067132], [5.62191, 5.605553, 28.243386], [5.64258, 5.623903, 36.302972], [5.662336, 5.640238, 44.289726], [2.82201, 2.80016, 28.239263], [2.84208, 2.823403, 36.302972], [2.879971, 2.853175, 44.332294], [2.862532, 5.414559, 26.200432], [2.878157, 5.454043, 34.242049], [2.904175, 5.470803, 42.259872], [5.576895, 2.602594, 26.153101], [5.598678, 2.633053, 34.239889], [5.626101, 2.653345, 42.251813], [2.744692, 0.218504, 22.283998], [2.781073, 0.176031, 30.312363], [2.806003, 0.192763, 38.363895], [2.815403, 0.26592, 46.335647], [0.064272, 2.995104, 30.313537], [0.085482, 3.013752, 38.366055], [0.128778, 3.050919, 46.361413]]}}, "run_times": ["r²SCAN relaxation of a strained layer in the DFT code, 4 runs (20 atoms): 34 to 228 s each on 16 vCPUs (AMD EPYC, Intel Xeon).", "r²SCAN bands and permittivity of a strained layer in the DFT code, 2 runs (20 atoms): 60 to 107 s each on 16 vCPUs (AMD EPYC).", "r²SCAN, HSE06, dielectric-dependent hybrid and spin–orbit levels of a strained layer in the DFT code, 2 runs (20 atoms): 172 to 232 s each on 16 vCPUs (AMD EPYC, Intel Xeon).", "r²SCAN relaxation of the superlattice (120 atoms): 233 s on 16 vCPUs (Intel Xeon)."]}